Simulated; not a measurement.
{"formula": "InTaO4", "space_group": "P2/c", "property": "electronic permittivity and Born charges", "method": {"name": "HSE06 perturbation theory, with the ions held, on the structure from r²SCAN", "program": "dft", "known_error": "In our tests of HSE06 on 19 crystals without moments, the electronic permittivity was typically 2% from the measured one, and at worst 35% too low."}, "notes": ["The indices and the reflectance, at normal incidence, hold well below the gap and above the vibrations, and the polarisability is by Clausius and Mossotti's relation. A single permittivity is a mean over directions, and the single index and the reflectance follow from the mean electronic permittivity. The principal indices are listed lowest first, and the birefringence is their spread.", "Tensors have x along a and y in the plane of a and b, and a Born tensor is that of the atom at its site's listed position, with a row for each direction of the field. An element's sites are numbered in the structure's order.", "The structure's stability wasn't tested in HSE06.", "The values leave out spin–orbit coupling.", "The remaining notes are on the crystal's structure and ground state.", "In a wide-gap oxide of Ti, V, Nb, Ta, Mo or W, the gap in r²SCAN is typically 0 to 15% below the measured edge of absorption, by our tests."], "structure": {"cell": {"a": 4.843, "b": 5.799, "c": 5.168, "beta": 91.31}, "sites": [["In", "2e", 0, 0.1772, 0.25], ["Ta", "2f", 0.5, 0.6733, 0.25], ["O", "4g", 0.2404, 0.1202, 0.5994], ["O", "4g", 0.2856, 0.3969, 0.0633]], "relaxed_in": "r²SCAN", "starting_structure": "a measured one from the Crystallography Open Database"}, "values": {"electronic_permittivity": 4.25, "refractive_index": 2.06, "principal_refractive_indices": [2.029, 2.049, 2.103], "birefringence": 0.074, "reflectance_below_the_gap": 0.12, "electronic_polarisability_Å3_per_formula_unit": 9.0, "electronic_permittivity_tensor": [[4.24, 0, 0.09], [0, 4.12, 0], [0.09, 0, 4.38]], "born_charges_e": [{"site": "In", "mean": 3.89, "tensor": [[4.28, 0, -0.01], [0, 3.72, 0], [0.01, 0, 3.68]]}, {"site": "Ta", "mean": 6.05, "tensor": [[5.54, 0, 0.37], [0, 5.85, 0], [0.37, 0, 6.74]]}, {"site": "O1", "mean": -2.46, "tensor": [[-2.66, -1.18, -0.85], [-1.27, -2.56, -0.53], [-0.92, -0.47, -2.14]]}, {"site": "O2", "mean": -2.51, "tensor": [[-2.25, -0.51, 0.67], [-0.53, -2.23, -0.52], [0.73, -0.69, -3.07]]}]}, "ground_state": {"method": "r²SCAN", "program": "dft", "energy_above_hull_meV_per_atom": 0, "magnetic_order": "none"}, "run_times": {"this_property": ["HSE06 single point (12 atoms, 3×3×3 k-mesh): 24 s on 16 vCPUs (AMD EPYC).", "HSE06 DFPT permittivity and Born charges with their ground state (12 atoms, 3×3×3 k-mesh, 4×4×4 k-mesh for the field's response in a reduced basis, 18-point k-mesh for the exact exchange in that response): 21 min on 16 vCPUs (AMD EPYC).", "Together these used 5.7 vCPU-hours."]}}